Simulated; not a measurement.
{"formula": "Ba2MgAl2Sb4", "space_group": "C2/m", "property": "electric field gradients and quadrupole couplings", "method": {"name": "r²SCAN+rVV10", "program": "dft", "known_error": "In our tests on 74 crystals, 83 quadrupole couplings of various elements lay typically 10% from the measured ones, and within 25% four times in five, though small ones can be far off."}, "notes": ["The gradients are for atoms at rest. Vzz is the tensor's principal value of largest size. A coupling is the size of eQVzz/h, for the isotope's tabulated quadrupole moment Q (Stone, IAEA, INDC(NDS)-0833, 2021). A site's number counts its element's sites in the structure's order.", "Spin–orbit coupling is left out, which can move the gradients at and beside Sb. In our tests it moved some heavy elements' by next to nothing, and Bi's in Bi₂Se₃ by over half."], "caution": "The crystal's structure or ground state is in some doubt; see the notes after the results.", "values": {"sites": {"Ba": {"Vzz_1e21_V_per_m2": -1.68, "asymmetry": 0.07, "isotope": "137Ba", "quadrupole_coupling_size_MHz": 9.58, "highest_NQR_line_MHz": 4.79}, "Mg": {"Vzz_1e21_V_per_m2": 2.28, "asymmetry": 0.05, "isotope": "25Mg", "quadrupole_coupling_size_MHz": 11.0, "highest_NQR_line_MHz": 3.29}, "Al": {"Vzz_1e21_V_per_m2": -1.47, "asymmetry": 0.41, "isotope": "27Al", "quadrupole_coupling_size_MHz": 5.22, "highest_NQR_line_MHz": 1.52}, "Sb1": {"Vzz_1e21_V_per_m2": -5.39, "asymmetry": 0.62, "Vzz_axis": "at 58° to its shortest bond (to Al)", "isotope": "121Sb", "quadrupole_coupling_size_MHz": 70.8, "highest_NQR_line_MHz": 19.9}, "Sb2": {"Vzz_1e21_V_per_m2": 14.2, "asymmetry": 0.1, "Vzz_axis": "towards a neighbouring Al", "isotope": "121Sb", "quadrupole_coupling_size_MHz": 187, "highest_NQR_line_MHz": 55.9}}}, "structure": {"cell": {"a": 16.756, "b": 4.332, "c": 8.068, "beta": 109.15}, "sites": [["Ba", "4i", 0.1226, 0, 0.5491], ["Mg", "2a", 0, 0, 0], ["Al", "4i", 0.3309, 0, 0.0207], ["Sb", "4i", 0.2111, 0, 0.1952], ["Sb", "4i", 0.4854, 0, 0.2397]], "relaxed_in": "r²SCAN+rVV10", "starting_structure": "a calculated one from the Alexandria database"}, "ground_state": {"method": "r²SCAN+rVV10", "program": "dft", "energy_above_hull_meV_per_atom": 61, "magnetic_order": "none"}, "notes_on_the_results": {"notes": ["By Löwdin's projections, Sb1's p orbital along the axis of Vzz holds 1.34 electrons, and the two across it 1.24 each on average; Sb2's p orbital along the axis of Vzz holds 1.19 electrons, and the two across it 1.46 each on average. These counts move charge from anions to cations, so they compare only between sites with like neighbours, and to about 0.03 electron. In our tests such counts followed large changes of a gradient, but not always those of about 10%.", "The remaining notes are on the crystal's structure and ground state.", "In r²SCAN+rVV10, a gap as narrow as this crystal's is often half the real one, or less."]}, "run_times": {"this_property": ["r²SCAN+rVV10 single point with electric field gradients (9 atoms, 160 k-points): 10 s on 16 vCPUs (AMD EPYC).", "r²SCAN+rVV10 single point (9 atoms, 160 k-points): 11 s on 16 vCPUs (AMD EPYC).", "Together these used 5.6 vCPU-minutes."]}}